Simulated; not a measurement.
{"formula": "AgAlGeO4", "space_group": "I-4", "property": "spin–orbit splittings at the band edges", "method": {"name": "r²SCAN with spin–orbit coupling", "program": "dft", "known_error": "In our tests on 11 semiconductors with no atom heavier than tellurium, r²SCAN's split-off energies were typically 5% under the measured ones (in Carrier and Wei, arXiv:cond-mat/0403409), while its gaps are usually too narrow, and its spin splittings have had only one test against measurement (Sakano et al., arXiv:1205.3005)."}, "notes": ["The bands, and so the gap, were made self-consistent with spin–orbit coupling, with no atom moved.", "Coordinates of k are in the reciprocal axes of the conventional cell.", "The remaining notes are on the crystal's structure and ground state.", "r²SCAN puts Cu's and Ag's filled d levels too high, so such a compound's gap is typically 0.8 to 1.5 eV too narrow, and can close."], "structure": {"cell": {"a": 5.059, "c": 7.82}, "sites": [["Ag", "2a", 0, 0, 0], ["Al", "2b", 0, 0, 0.5], ["Ge", "2c", 0, 0.5, 0.25], ["O", "8g", 0.1417, 0.2533, 0.3764]], "relaxed_in": "r²SCAN", "starting_structure": "a calculated one from the Alexandria database"}, "values": {"r²SCAN_gap_without_the_coupling_eV": 2.17, "r²SCAN_gap_with_the_coupling_eV": 2.1, "valence_top_at": "near k = (0.04, 0.62, 0)", "conduction_bottom_at": "Γ", "valence_spin_splitting_meV": 54, "conduction_spin_splitting_meV": 0, "conduction_spin_splitting_coefficient_α_eV_Å": "under 0.05"}, "ground_state": {"method": "r²SCAN", "program": "dft", "energy_above_hull_meV_per_atom": 63, "magnetic_order": "none"}, "notes_on_the_results": {"notes": ["Without the coupling, neither edge is a threefold level that lies clear of the other bands, so no split-off energy is given.", "Spins at the valence edge: the band's two branches lie 54 meV apart. The edge is a valley away from the k-points at which time reversal makes them meet, so it has no linear coefficient. Of such points the band comes nearest to the edge at the zone-boundary point k = (0.5, 0, 0.5), 35 meV lower, near which its branches part by 2αk, with α of 0.10 eV Å roughly along [1 2 −3], 0.07 roughly along [2 −3 −1], and next to nothing at right angles to both.", "Spins at the conduction edge: the band's two branches lie within 1 meV of each other. Near Γ they have no splitting that is linear in k, or one with a coefficient under 0.05 eV Å. The fit gives about 0.007, which is too small to be resolved here."]}, "run_times": {"this_property": ["r²SCAN+SOC single point with band energies (7 atoms, 5×5×5 k-mesh, with a search for the band edges over many further k-points): 12 s on 16 vCPUs (AMD EPYC)."]}}